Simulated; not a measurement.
{"formula": "GeTaS2", "space_group": "P6_3/mmc", "property": "Bader charges", "method": {"name": "r²SCAN, with Bader's analysis of the density", "program": "our DFT code", "known_error": "In our tests on over 100 crystals, our DFT code's and VASP's mean charges of an element differed by 0.01 e in the median, and by about 0.3 e at most, in perchlorates, where our DFT code's match a calculation with all the electrons."}, "notes": ["A Bader charge is not an oxidation state: in a salt it's usually smaller, and in an alloy it also counts how the atoms share the space.", "Our own script averages the atoms' charges, and gives any maximum of the density on a bond between two like atoms of a non-metal or metalloid to those atoms.", "Electrons between the atoms, as in an electride, count as an atom's unless the density has a maximum there.", "The values leave out spin–orbit coupling."], "values": {"mean_charges_e": {"Ge": 0.34, "Ta": 1.67, "S": -1.01}, "mean_basin_volumes_Å3": {"Ge": 23.8, "Ta": 12.8, "S": 20.8}}, "structure": {"cell": {"a": 3.271, "c": 16.858}, "sites": [["Ge", "2a", 0, 0, 0], ["Ta", "2c", "1/3", "2/3", 0.25], ["S", "4e", 0, 0, 0.1568]], "relaxed_in": "r²SCAN", "starting_structure": "a calculated one from the Alexandria database"}, "ground_state": {"method": "r²SCAN", "program": "our DFT code", "energy_above_hull_meV_per_atom": 130, "magnetic_order": "none"}, "run_times": {"this_property": ["Our DFT code, r²SCAN single point with Bader charges (8 atoms, 675 k-points): 23 s on 4 vCPUs (Intel Xeon)."]}}